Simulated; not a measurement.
{"formula": "KMnIrP2", "space_group": "I-4m2", "property": "band gap", "method": {"name": "HSE06, without phonons or spin–orbit coupling", "program": "dft", "known_error": "In our tests HSE06 closed several narrow gaps, of up to 0.3 eV, and an optical one of 0.75 eV. A zero can also be false where the real crystal has a lower symmetry."}, "notes": ["The run keeps the crystal's symmetry, so it could miss a gap that needs orbitals or charges to order.", "The remaining notes are on the crystal's structure and ground state.", "r²SCAN can give a metal moments that are too large, or that the real one lacks, and can choose the wrong order."], "structure": {"cell": {"a": 3.841, "c": 13.446}, "sites": [["K", "2a", 0, 0, 0], ["Mn", "2c", 0, 0.5, 0.25], ["Ir", "2d", 0, 0.5, 0.75], ["P", "4e", 0, 0, 0.3484]], "relaxed_in": "r²SCAN", "starting_structure": "a calculated one from the Open Quantum Materials Database"}, "values": {"band_gap_eV": 0.0}, "ground_state": {"method": "r²SCAN", "program": "dft", "energy_above_hull_meV_per_atom": 50, "band_gap_eV": 0.0, "band_gap_with_spin_orbit_eV": 0.0, "magnetic_order": "ferromagnetic"}, "notes_on_the_results": {"notes": ["Neither spin has a gap at the Fermi level in HSE06."]}, "run_times": {"this_property": ["HSE06 single point with band energies (5 atoms, 147 k-points, bands at 9 k-points, spin-polarised): 25 s on 16 vCPUs (Intel Xeon).", "HSE06 single point (5 atoms, 147 k-points, spin-polarised): 30 s on 16 vCPUs (Intel Xeon).", "Together these used 15 vCPU-minutes."]}}